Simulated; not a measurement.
{"material": "amorphous HfTiO₄ on InAs", "family": "amorphous insulators on silicon, germanium and other cubic channels", "design": {"channel": "InAs", "host": "Ti", "guest": "Hf", "share": 0.5, "nitrogen": 0}, "what": "one cell of amorphous HfTiO₄", "formula": "Hf17Ti17O68", "method": "Quenched from the melt with the learned potential PET-MAD, which also gave the vibrations, and relaxed with its cell in r²SCAN (our DFT code). The gap with vibrations is from one snapshot, so its difference from the gap at rest is noisy. A gap is at Γ. It passes over one filled level for every 20 anions, and up to as many empty ones that are spread over fewer than ten atoms. The optical permittivity is from r²SCAN in VASP.", "check_against_measurements": {"summary": "This method failed its check, against internal photoemission from one group on 12 channels and photoemission from seven groups on silicon. Between channels, a change in the insulator's conduction edge over the channel's valence edge was 0.68 eV off (root mean square), where 0.5 was allowed and predicting no change gives 0.70. A change of insulator was 0.69 eV off for electrons, against 0.64, and 0.87 for holes, against 0.92. Without silica, both were about twice as far off as predicting no change. Against internal photoemission, the conduction edges of insulators other than silica lay 0.5 eV too low on silicon, on average, and 0.5 eV too high on germanium. Barriers for holes were 0.7 eV too high on average, and Al₂O₃'s and HfO₂'s on silicon 0.9 to 2.3 eV too high. Nine of the alloy channels weren't compared, SiGe among them. The channel's gap, which the barrier for electrons subtracts, is unchecked, as are the density, the permittivity and the bonds.", "properties": {}}, "caveats": ["By our own rule, a cell is partly crystallised if its cations' strongest Bragg peak is over half a perfect crystal's. Glassy ones have 0.15 to 0.4 of it, and some lie between.", "The hybrid's gaps of these glasses can miss those of real films by about 2 eV either way. Silica's is 9.9 eV against a measured 8.9 (Afanas'ev and Stesmans, 2000)."], "quench_ps": 13.8, "partly_crystallised": false, "density_g_cm3": 6.104, "optical_permittivity_zz": 4.326, "gap_ev": {"r2scan": 3.407, "hse06": 4.622, "dielectric_dependent_pbe0": 5.206, "dielectric_dependent_pbe0_with_vibrations": 5.107}, "cations": {"Hf": {"anions_around": 6.412, "median_bond_angstrom": 2.108}, "Ti": {"anions_around": 5.471, "median_bond_angstrom": 1.937}}, "largest_force_left_ev_angstrom": 0.071, "structure_from_learned_potential": {"lattice_angstrom": [[11.059, 0.0, 0.0], [0.0, 11.059, 0.0], [0.0, 0.0, 11.059]], "sites_fractional": [["Hf", 0.0498, 0.4569, 0.4066], ["Hf", 0.6937, 0.9983, 0.9013], ["O", 0.4186, 0.5288, 0.5036], ["O", 0.248, 0.6749, 0.6618], ["Ti", 0.8608, 0.1281, 0.712], ["O", 0.9687, 0.8068, 0.3117], ["O", 0.4397, 0.594, 0.7939], ["Ti", 0.1863, 0.4643, 0.1951], ["O", 0.6036, 0.316, 0.1061], ["O", 0.6164, 0.8691, 0.0325], ["Hf", 0.3964, 0.3745, 0.4024], ["O", 0.8802, 0.0748, 0.8774], ["O", 0.333, 0.0603, 0.148], ["Ti", 0.8961, 0.4224, 0.6194], ["Ti", 0.9725, 0.8454, 0.6168], ["Hf", 0.7675, 0.2335, 0.1467], ["O", 0.8505, 0.7758, 0.5435], ["O", 0.2105, 0.6907, 0.9124], ["O", 0.289, 0.9883, 0.6152], ["O", 0.7968, 0.5574, 0.261], ["Hf", 0.5254, 0.7458, 0.3908], ["O", 0.4959, 0.7507, 0.5852], ["O", 0.999, 0.0702, 0.3827], ["O", 0.9545, 0.0056, 0.6514], ["O", 0.0514, 0.7541, 0.73], ["O", 0.5498, 0.4445, 0.3142], ["O", 0.1527, 0.1745, 0.6017], ["O", 0.2135, 0.3881, 0.3571], ["Hf", 0.2414, 0.9257, 0.0702], ["O", 0.3382, 0.3245, 0.5672], ["Ti", 0.1015, 0.5828, 0.6608], ["Ti", 0.4027, 0.6233, 0.6341], ["O", 0.0921, 0.2095, 0.8987], ["Ti", 0.3346, 0.1718, 0.6054], ["Ti", 0.7779, 0.7543, 0.0026], ["O", 0.3935, 0.3145, 0.2084], ["O", 0.3042, 0.225, 0.7744], ["O", 0.4771, 0.8649, 0.2374], ["O", 0.5346, 0.6488, 0.2208], ["Ti", 0.2037, 0.8062, 0.8048], ["Ti", 0.6224, 0.2384, 0.6191], ["O", 0.0132, 0.4076, 0.2253], ["O", 0.7011, 0.1236, 0.7585], ["O", 0.6724, 0.0878, 0.0697], ["Ti", 0.8972, 0.5055, 0.139], ["O", 0.8962, 0.6434, 0.0466], ["O", 0.0988, 0.8613, 0.509], ["O", 0.9366, 0.2776, 0.7183], ["O", 0.4106, 0.3823, 0.9654], ["O", 0.7753, 0.1506, 0.5513], ["Hf", 0.4576, 0.9254, 0.6476], ["O", 0.2197, 0.7774, 0.1728], ["Hf", 0.1566, 0.0329, 0.4787], ["Ti", 0.646, 0.9382, 0.1897], ["O", 0.0671, 0.9785, 0.1037], ["O", 0.1679, 0.942, 0.8991], ["Ti", 0.3883, 0.7161, 0.1665], ["O", 0.8068, 0.8818, 0.1364], ["O", 0.1747, 0.4604, 0.034], ["Hf", 0.937, 0.9693, 0.2299], ["O", 0.4309, 0.6128, 0.0233], ["O", 0.7332, 0.386, 0.596], ["O", 0.5557, 0.3227, 0.7441], ["O", 0.953, 0.2999, 0.4615], ["O", 0.4858, 0.1374, 0.9367], ["O", 0.3342, 0.54, 0.2062], ["O", 0.6606, 0.6259, 0.4453], ["Hf", 0.5038, 0.7525, 0.9021], ["Ti", 0.8595, 0.1777, 0.4115], ["Hf", 0.6978, 0.4446, 0.4178], ["O", 0.7904, 0.0742, 0.2791], ["O", 0.9377, 0.5458, 0.7115], ["O", 0.826, 0.3845, 0.0643], ["O", 0.3258, 0.1309, 0.4263], ["O", 0.3689, 0.831, 0.7814], ["O", 0.1934, 0.466, 0.7748], ["O", 0.0796, 0.4206, 0.5928], ["O", 0.4785, 0.9297, 0.4561], ["O", 0.578, 0.9024, 0.7951], ["O", 0.8771, 0.519, 0.4677], ["Hf", 0.4966, 0.4683, 0.1423], ["Hf", 0.1638, 0.7525, 0.3559], ["Hf", 0.2936, 0.5279, 0.9161], ["Ti", 0.0138, 0.0918, 0.9735], ["O", 0.6891, 0.8306, 0.3282], ["O", 0.9272, 0.1495, 0.101], ["O", 0.5418, 0.0785, 0.2585], ["O", 0.3427, 0.7193, 0.3618], ["O", 0.7706, 0.3001, 0.3185], ["O", 0.2329, 0.9389, 0.3391], ["Hf", 0.8174, 0.7066, 0.3797], ["Hf", 0.1301, 0.2932, 0.7387], ["O", 0.1082, 0.5943, 0.2727], ["O", 0.561, 0.2956, 0.479], ["Hf", 0.4774, 0.1768, 0.1185], ["O", 0.6599, 0.6648, 0.9349], ["Ti", 0.3985, 0.0046, 0.3303], ["Ti", 0.4461, 0.2681, 0.8511], ["O", 0.8105, 0.8592, 0.8848], ["O", 0.3891, 0.8285, 0.0252], ["O", 0.4942, 0.1116, 0.6365], ["O", 0.0963, 0.6223, 0.4953]]}, "structure_after_r2scan": {"lattice_angstrom": [[11.02, 0.366, 0.099], [0.366, 10.864, -0.218], [0.099, -0.218, 11.234]], "sites_fractional": [["Hf", 0.0232, 0.4699, 0.4211], ["Hf", 0.661, 0.9994, 0.894], ["O", 0.4857, 0.5004, 0.5225], ["O", 0.2491, 0.6083, 0.6503], ["Ti", 0.879, 0.105, 0.7012], ["O", 0.976, 0.8223, 0.2992], ["O", 0.4859, 0.5941, 0.767], ["Ti", 0.2036, 0.4417, 0.2336], ["O", 0.5977, 0.3214, 0.0985], ["O", 0.614, 0.866, 0.0313], ["Hf", 0.405, 0.3523, 0.4181], ["O", 0.9387, 0.0468, 0.8394], ["O", 0.3277, 0.0851, 0.141], ["Ti", 0.8799, 0.4229, 0.6434], ["Ti", 0.9935, 0.8036, 0.5848], ["Hf", 0.7614, 0.2464, 0.1561], ["O", 0.8444, 0.7986, 0.5239], ["O", 0.205, 0.692, 0.9138], ["O", 0.2877, 0.9927, 0.5978], ["O", 0.9005, 0.5669, 0.2945], ["Hf", 0.5233, 0.7522, 0.3715], ["O", 0.4845, 0.7449, 0.5569], ["O", 0.9936, 0.0738, 0.3721], ["O", 0.986, 0.9904, 0.61], ["O", 0.0561, 0.7619, 0.7338], ["O", 0.5392, 0.4354, 0.3173], ["O", 0.1536, 0.1845, 0.5932], ["O", 0.2272, 0.4142, 0.3954], ["Hf", 0.251, 0.9472, 0.0648], ["O", 0.3432, 0.3345, 0.5899], ["Ti", 0.0914, 0.5733, 0.6909], ["Ti", 0.4134, 0.6122, 0.6297], ["O", 0.0867, 0.2275, 0.9127], ["Ti", 0.3332, 0.1743, 0.5985], ["Ti", 0.7797, 0.7605, 0.9973], ["O", 0.3705, 0.3309, 0.2139], ["O", 0.2919, 0.2085, 0.7727], ["O", 0.4655, 0.873, 0.2232], ["O", 0.5344, 0.644, 0.2032], ["Ti", 0.1973, 0.812, 0.8124], ["Ti", 0.6279, 0.2246, 0.6286], ["O", 0.0519, 0.3827, 0.2513], ["O", 0.7177, 0.1077, 0.7626], ["O", 0.6609, 0.0914, 0.0667], ["Ti", 0.9489, 0.5062, 0.1369], ["O", 0.8936, 0.645, 0.0608], ["O", 0.1277, 0.8398, 0.4934], ["O", 0.9353, 0.2612, 0.7169], ["O", 0.3799, 0.3637, 0.9738], ["O", 0.7817, 0.1407, 0.5525], ["Hf", 0.4494, 0.9165, 0.6359], ["O", 0.2252, 0.7968, 0.1584], ["Hf", 0.1291, 0.0295, 0.4936], ["Ti", 0.6409, 0.9456, 0.1771], ["O", 0.0762, 0.9972, 0.1048], ["O", 0.1754, 0.9601, 0.9002], ["Ti", 0.3922, 0.7232, 0.1411], ["O", 0.8075, 0.8876, 0.1322], ["O", 0.1176, 0.4825, 0.0693], ["Hf", 0.9347, 0.9841, 0.2158], ["O", 0.4373, 0.6057, 0.0033], ["O", 0.7177, 0.3767, 0.6221], ["O", 0.5479, 0.3081, 0.7597], ["O", 0.9534, 0.3007, 0.4662], ["O", 0.4842, 0.1237, 0.9298], ["O", 0.3112, 0.553, 0.1552], ["O", 0.6694, 0.6318, 0.4091], ["Hf", 0.5119, 0.7304, 0.8847], ["Ti", 0.8551, 0.189, 0.4139], ["Hf", 0.6699, 0.449, 0.4533], ["O", 0.7878, 0.0968, 0.274], ["O", 0.9237, 0.5387, 0.7466], ["O", 0.8454, 0.3933, 0.1015], ["O", 0.3588, 0.1659, 0.4224], ["O", 0.3505, 0.8088, 0.7501], ["O", 0.1706, 0.4584, 0.8148], ["O", 0.0679, 0.4224, 0.6086], ["O", 0.4794, 0.9349, 0.4458], ["O", 0.5588, 0.8913, 0.7906], ["O", 0.8482, 0.5084, 0.5055], ["Hf", 0.488, 0.47, 0.1515], ["Hf", 0.1714, 0.7642, 0.327], ["Hf", 0.2545, 0.5218, 0.9665], ["Ti", 0.0218, 0.0952, 0.9646], ["O", 0.6808, 0.8397, 0.309], ["O", 0.9007, 0.1404, 0.0774], ["O", 0.5344, 0.0889, 0.2485], ["O", 0.3488, 0.7129, 0.3391], ["O", 0.7631, 0.3214, 0.3315], ["O", 0.2362, 0.9665, 0.3435], ["Hf", 0.8215, 0.7272, 0.3635], ["Hf", 0.121, 0.2925, 0.7488], ["O", 0.1279, 0.5927, 0.3065], ["O", 0.5723, 0.2729, 0.4866], ["Hf", 0.4723, 0.1828, 0.1076], ["O", 0.6756, 0.6632, 0.9242], ["Ti", 0.3959, 0.017, 0.3298], ["Ti", 0.4287, 0.2574, 0.847], ["O", 0.8008, 0.8723, 0.8867], ["O", 0.3896, 0.8308, 0.0039], ["O", 0.4928, 0.1024, 0.6418], ["O", 0.0374, 0.6355, 0.5364]]}, "run_times": ["r²SCAN and HSE06 on the channel's crystal in our DFT code (8 atoms): 52 s on 16 vCPUs (AMD EPYC).", "melt, quench and vibrations of the glass with PET-MAD, 6 runs (102 atoms): 2,140 to 2,190 s each on 4 vCPUs (AMD EPYC).", "r²SCAN relaxation of the glass in our DFT code, 6 runs (102 atoms): 198 to 529 s each on 16 vCPUs (AMD EPYC, Intel Xeon).", "levels of the glass in our DFT code, once with HSE06 and twice with dielectric-dependent PBE0, 6 runs (102 atoms): 435 to 1,007 s each on 16 vCPUs (AMD EPYC, Intel Xeon).", "melt and quench of the insulator on the channel with PET-MAD, 10 runs (250 atoms): 838 to 1,617 s each on 16 vCPUs (AMD EPYC, Intel Xeon).", "r²SCAN relaxation of the stack in our DFT code, 10 runs (250 atoms): 435 to 1,362 s each on 16 vCPUs (AMD EPYC, Intel Xeon)."]}